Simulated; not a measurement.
{"formula": "Sr6SeS5", "space_group": "C2/m", "property": "point defect", "of": {"defect": "Se on S's site", "site": ["S", "4g", 0, 0.3333, 0]}, "method": {"name": "HSE06 supercell at one k-point, with the atoms held where r²SCAN+rVV10 left them after a search in PBEsol, and corrected for its size", "program": "VASP 6.6.1, with our DFT code for the band gap and the permittivities, and pydefect 0.10.1 for the correction", "known_error": "This sort of defect wasn't checked systematically, but donors' levels deeper than 0.1 eV were 0.3 eV from measured ones on average, and anion vacancies' 0.5 eV; it binds localised holes less deeply than our study in r²SCAN, by up to 2 eV in the widest gaps."}, "notes": ["An electron that might trap itself beside it wasn't sought. Only the nearest neighbours are listed, so longer bonds may be left out.", "The remaining notes are on the crystal's structure and ground state.", "The gap in r²SCAN+rVV10 is typically 20 to 30% too narrow, by our tests."], "caution": "Some of these results are doubtful; see the notes after them.", "values": {"host_band_gap_eV": 3.35, "stable_charges": [0], "transition_levels": []}, "structure": {"cell": {"a": 7.416, "b": 12.844, "c": 7.414, "beta": 109.48}, "sites": [["Sr", "4i", 0.2543, 0, 0.7466], ["Sr", "8j", 0.2464, 0.3306, 0.7477], ["Se", "2a", 0, 0, 0], ["S", "2d", 0, 0.5, 0.5], ["S", "4g", 0, 0.3333, 0], ["S", "4h", 0, 0.1659, 0.5]], "relaxed_in": "r²SCAN+rVV10", "starting_structure": "a calculated one from the Alexandria database"}, "ground_state": {"method": "r²SCAN+rVV10", "program": "our DFT code", "energy_above_hull_meV_per_atom": 4, "magnetic_order": "none"}, "notes_on_the_results": {"notes": ["Charges from +2 to −2 were calculated, in a supercell of 48 atoms whose images lie 11.3 Å apart. There, at one mean-value k-point, away from Γ, VASP relaxed 18 defect structures with PBEsol, and then, with r²SCAN+rVV10, the best at each charge that the defect held. A relaxation stops, often at its first step in the second functional, once it is predicted to gain under 4 meV more in the first or 8 meV in the second, and that gain is counted. One that runs out of steps may have up to 50 meV left. The size correction (after Kumagai and Oba) uses a static permittivity of 10.3. Of three sites it is on the one that is lowest at a charge of 0, by 0.01 and 0.01 eV in PBEsol. Its other charges were started only there, and on another site its levels may differ.", "VASP then ran HSE06 on two of the defect's structures and on the perfect cell, with the atoms held. Those are the states that were stable in r²SCAN or might become so, and the hybrid hasn't tested any other charge. The valence-band top is the perfect cell's highest level, moved by r²SCAN's step from its k-point to the true top, and the gap of 3.4 eV is HSE06's by our DFT code.", "The defect is neutral at every Fermi level, with no level found in the gap. No positive state was found to be stable in the gap (though the crossing (+1/0) lies only 0.27 eV inside the valence band). No negative state was found to be stable in the gap.", "Counting from the valence-band top, the study from r²SCAN+rVV10's energies, in the same gap, has (+1/0) at 0.05 eV. That study's energy at a charge of +1 isn't plain r²SCAN's, whose self-interaction tends to spread a carrier. The trapped hole's energy is taken from its orbital, as calculated in the same structure without that carrier.", "At a charge of 0, it has 6 Sr at 3.07 Å, where S had 6 Sr at 3.02 Å.", "HSE06 often makes so wide a gap too narrow, by a few tenths of an eV or, in the widest, by over 2 eV, so levels may lie further from one edge or both than is given, and one just inside the true gap may be missed."]}, "run_times": {"this_property": ["Our DFT code, r²SCAN single point, 2 runs (12 atoms): 9 s (3×3×3 k-mesh) and 21 s (5×5×5 k-mesh) on 4 vCPUs (AMD EPYC).", "Our DFT code, r²SCAN single point with band energies (12 atoms, 3×3×3 k-mesh, bands at 77 k-points): 9 s on 16 vCPUs (AMD EPYC).", "Our DFT code, r²SCAN single point with band energies, 2 runs (12 atoms, 3×3×3 k-mesh): 11 s (bands at 17 k-points) and 13 s (bands at 18 k-points) on 4 vCPUs (AMD EPYC).", "Our DFT code, HSE06 single point with band energies, 2 runs (12 atoms, 3×3×3 k-mesh): 45 s (bands at 3 k-points) and 54 s (bands at 1 k-point) on 16 vCPUs (AMD EPYC).", "Our DFT code, r²SCAN single point with band energies (12 atoms, 4×4×4 k-mesh, bands at 4 k-points): 11 s on 4 vCPUs (AMD EPYC).", "Our DFT code, r²SCAN DFPT Γ-point phonons, permittivity and Born charges with their ground state (12 atoms, 3×3×3 k-mesh, further k-points of its own for the field's response): 36 s on 16 vCPUs (AMD EPYC).", "pydefect, finite-size charge corrections, 21 runs: 2 s each on 4 vCPUs, summing to 42 s.", "Its runs, timed or not, include those on the perfect crystal, and the semilocal search for the defect's structures."]}}